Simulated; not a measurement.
{"formula": "Cs2RbV3F12", "space_group": "P-1", "property": "band gap", "method": {"name": "HSE06, without phonons or spin–orbit coupling", "program": "dft", "known_error": "In our tests on 44 magnetic insulators of 3d metals, HSE06 missed the measured gap, mostly an edge of absorption, by 0.7 eV on average, and was usually too wide."}, "notes": ["Excitations within a partly filled d shell can absorb light far below this gap.", "Coordinates of k are in the reciprocal axes of the conventional cell.", "The remaining notes are on the crystal's structure and ground state.", "The crystal's structure is within 0.1 Å of space group C2/m.", "r²SCAN+U can choose the wrong magnetic order, or give one to a crystal that really has none.", "With a U, an order of the d orbitals can distort a crystal far more than it really does."], "caution": "The crystal's structure or ground state is in some doubt; see the notes after the results.", "values": {"band_gap_eV": 3.34, "gap_type": "direct", "valence_top_at": "zone-boundary point k = (0.5, 0, 0)", "conduction_bottom_at": "zone-boundary point k = (0.5, 0, 0)", "least_direct_gap_eV": 3.34, "sizes_of_the_largest_moments_within_atomic_spheres_μB": {"V": 1.51}}, "structure": {"cell": {"a": 7.452, "b": 7.494, "c": 7.495, "alpha": 60.28, "beta": 62.68, "gamma": 62.72}, "sites": [["Cs", "2i", 0.1518, 0.6327, 0.6281], ["Rb", "1a", 0, 0, 0], ["V", "1d", 0.5, 0, 0], ["V", "1e", 0.5, 0.5, 0], ["V", "1f", 0.5, 0, 0.5], ["F", "2i", 0.2077, 0.0528, 0.5698], ["F", "2i", 0.208, 0.5693, 0.0521], ["F", "2i", 0.2128, 0.1164, 0.1272], ["F", "2i", 0.4375, 0.1024, 0.7328], ["F", "2i", 0.4401, 0.7218, 0.1016], ["F", "2i", 0.4749, 0.2974, 0.3074]], "relaxed_in": "r²SCAN+U (U = 1 eV on V)", "starting_structure": "a calculated one from the Alexandria database"}, "ground_state": {"method": "r²SCAN+U", "program": "dft", "energy_above_hull_meV_per_atom": 0, "band_gap_eV": 1.71, "magnetic_order": "ferromagnetic", "kind_of_order_is_decided_in_this_method": false}, "notes_on_the_results": {"notes": ["Both edges belong to the majority spin.", "The conduction bands are as low at Γ, to within 0.01 eV.", "The remaining notes are on the crystal's structure and ground state.", "The crystal's relaxation moved far from the starting structure.", "The crystal's relaxation began in space group R-3m with 18 atoms in the primitive cell, and didn't keep that symmetry.", "The magnetic order is undecided, since an order that lay near or below parallel spins in rougher runs has no final run on this structure."]}, "run_times": {"this_property": ["HSE06 single point with band energies (18 atoms, 3×3×3 k-mesh, bands at 7 k-points, spin-polarised): 2.3 min on 16 vCPUs (Intel Xeon)."]}}